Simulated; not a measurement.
{"formula": "CrFe2AlB4", "space_group": "Pmmm", "property": "plasma frequency and Fermi velocity", "method": {"name": "r²SCAN", "program": "The DFT code and BoltzTraP2 26.3.1", "known_error": "In our tests on 28 metals, its plasma frequencies missed the measured ones by 13% in the median and were mostly too high, most of all in the magnets Fe and FeSn, at 1.7 and 2.6 times the measured."}, "notes": ["BoltzTraP2 interpolated the bands from 2298 irreducible k-points. The sums over the Fermi surface are at 300 K, without spin–orbit coupling. The plasma frequency is Drude's, unscreened. All electrons are taken to have one mean free path λ, which isn't calculated. Correlations that make electrons heavier are left out.", "These are the figures of the magnetic order that is given, and can change much with that order.", "The remaining notes are on the crystal's structure and ground state.", "r²SCAN puts the magnetic metals Cr, Fe and Co too low in energy beside many of their compounds, so one that has been made can seem unstable, most of all where that element is among its competing phases.", "r²SCAN can give a metal moments that are too large, or that the real one lacks, and can choose the wrong order."], "caution": "The crystal's structure or ground state is in some doubt; see the notes after the results.", "structure": {"cell": {"a": 2.895, "b": 2.923, "c": 8.064}, "sites": [["Cr", "1a", 0, 0, 0], ["Fe", "2r", 0, 0.5, 0.3015], ["Al", "1d", 0.5, 0, 0.5], ["B", "2s", 0.5, 0, 0.2215], ["B", "2t", 0.5, 0.5, 0.1079]], "relaxed_in": "r²SCAN", "starting_structure": "a calculated one, made by putting other elements into a structure from the Materials Project or the Crystallography Open Database and relaxing it with the learned potential PET-OMat"}, "values": {"plasma_frequency_eV": 2.31, "rms_fermi_velocity_1e5_m_per_s": 2.4, "resistivity_times_mean_free_path_1e-16_ohm_m2": 23.9, "lowest_plasma_frequency_eV": 1.84, "highest_plasma_frequency_eV": 2.58, "resistivity_times_mean_free_path_along_best_axis_1e-16_ohm_m2": 18.8, "resistivity_times_mean_free_path_along_worst_axis_1e-16_ohm_m2": 36.1}, "ground_state": {"method": "r²SCAN", "program": "dft", "energy_above_hull_meV_per_atom": 27, "magnetic_order": "antiferromagnetic", "kind_of_order_is_decided_in_this_method": false}, "notes_on_the_results": {"notes": ["The plasma frequency is 2.58 eV along a, 2.45 along b and 1.84 along c, with a root mean square of 2.31. On their own k-mesh, these sums have 0.30 states per eV and atom at the Fermi level.", "The resistivity times λ is 18.8 × 10⁻¹⁶ Ω m² along b, 22.5 along a and 36.1 along c, with a harmonic mean of 23.9.", "The remaining notes are on the crystal's structure and ground state.", "The magnetic order is undecided, since the lowest states are too close to rank with confidence.", "In its magnetic order, a distortion shifts atoms by up to 0.04 Å, which is averaged out in the structure that is given."]}, "run_times": {"this_property": ["r²SCAN single point with band energies, 16 runs (32 atoms, 360 k-points, spin-polarised): from 52 s (bands at 60 k-points) to 2.2 min (bands at 320 k-points) on 16 vCPUs (AMD EPYC), summing to 22 min.", "BoltzTraP2, band interpolation and Boltzmann transport, 5 runs (32 atoms, 18 bands): from 4 s (60 irreducible k-points) to 30 s (2,298 irreducible k-points) on 4 vCPUs (Intel Xeon), summing to 53 s.", "Together these used 5.8 vCPU-hours."]}}